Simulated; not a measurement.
{"title": "Selective deposition: binding and first reactions of MoO₂Br₂ [dibromodioxomolybdenum] on methylated amorphous SiO₂ (a model of SiOCH), with 2.8 Si–CH₃ and 1.4 OH per nm²", "notation": "A star marks what is bound to the surface. ·H marks a molecule or ligand that has taken up a hydrogen.", "series": [{"series": "Selective deposition: MoO₂Br₂ [dibromodioxomolybdenum] on each surface", "what_changes": "the surface"}, {"series": "Selective deposition: each precursor on methylated amorphous SiO₂ (a model of SiOCH), with 2.8 Si–CH₃ and 1.4 OH per nm²", "what_changes": "the precursor"}], "method": {"slab": "The slab was cut from a glass that the learned potential PET-MAD-S 1.6 quenched from the melt, and that r²SCAN+rVV10 relaxed to zero stress. Its lower part is held, and the cut bonds there are capped with H or OH. That potential chose which silanols to condense, and CH₃ then took the place of four of the six OH that were left. One OH lies in the open, and the other is sheltered, on a Si that also bears a CH₃. r²SCAN+rVV10 relaxed that, and found none of a learned potential's annealed forms lower. For this record DFT relaxed all but the 34 held atoms of the slab's 109 (Si₂₉C₄H₂₀O₅₆), in a periodic cell of 12.05 by 12.04 Å at 91° (1.45 nm²) that is 30 Å high.", "dft": "Plane-wave PAW DFT, with a cutoff of 540 eV (around which the plane waves fade out), the Γ point alone, Gaussian smearing of 0.01 eV and a dipole correction. Each gas is one molecule in a box, at the same cutoff. Structures were converged on r²SCAN+rVV10's own forces, to 0.03 eV/Å unless a doubt says otherwise, by our optimiser, in which a learned potential only chooses the next point. Each energy is then a single point with a search for lower electronic states, magnetic ones included. The values in HSE06-D3(BJ), optB88-vdW, rev-vdW-DF2 and ωB97M-V are such single points on r²SCAN+rVV10's structures, and not those methods' own minima or saddles.", "search_for_poses": "Poses of the whole molecule were proposed by the learned potential PET-MAD-S 1.6.0 and another learned potential, from 208 starts and by brief heating. DFT relaxed 6 of the lowest. The bound state is the lowest that stayed whole, of those and of the reactions' own starts, and a lower one may exist.", "search_for_reactions": "The sorts of reaction were chosen by rule, from the molecule's groups and the face's sites. Each was searched with the potential PET-MAD (PET-MAD-S 1.6, learned from r²SCAN without spin), with D3(BJ) added, from many docked starts at a few sites of each kind and from the lowest poses, by climbing from half-made bonds and by driving them. A second search with a learned potential proposed further paths. DFT followed the likeliest paths of the likeliest sorts, going by their tops and by how firmly their products are held. A product is its own path's, and a lower one may lie at another site. A saddle has a negative curvature in DFT, and was followed down on both sides. No barrier was searched for between the gas, the bound state and a path's own start. A lower path, or another reaction altogether, may exist.", "warnings": "The optimiser's points go through the program's interface for dynamics, which can warn of a trajectory's energy whenever the search jumps to an unrelated structure. A real change of electronic state at a given structure shows against its single point, and is then listed as a doubt.", "states": "All of these are r²SCAN+rVV10's, unless a key names another method. An atom's number is its place in the cell, and a bonded neighbour is any atom within about 1.3 times the sum of the covalent radii, which at a saddle can be a mere contact. Energies count from the surface before the step, with any arriving gas far away. An imaginary wavenumber is from DFT's curvature along a direction that the optimiser's model gave, so its size is a lower limit. A slab's gap and edges are those of the whole thin slab at its k-points, surface states and underside included, so they aren't the material's own. Where a molecule has no bound empty level, its LUMO is a state of its box. The dipole is the whole cell's, and is positive where its positive end is on top. Lists of vibrations hold the other atoms still, and so can give a smaller imaginary one. Positions are those of the molecule and the atoms that hold it, with the vacuum along +z."}, "known_errors": ["This method's transition states missed our check against measurements: r²SCAN+rVV10 put 18 of 19, mostly of small molecules on silicon and metals, lower against the gas than experiments do, and was off by 0.38 eV on average (76% of their mean size, or 3.7 decades in a rate at 250 °C), and rev-vdW-DF2 by 0.30 eV (59%). A second check judged r²SCAN+rVV10's mean errors by pass marks that we fixed beforehand. Its measurements are mostly of small molecules, and its desorptions mostly of weakly bound ones, near 200 K. The 55 free-energy barriers to desorption from metals were 22% off, mostly too high, which passes, but is no better than guessing one value for all (rev-vdW-DF2 was 30% off, mostly too low, and misses). Without Au and Ag r²SCAN+rVV10's error is 32%, which would miss. The 31 on bare oxides and graphite were 18% off, which passes (rev-vdW-DF2 was 29% off, and misses). The 20 prefactors of desorption were 1.5 decades off, mostly too high, which only just passes, but is no better than guessing one value for all. The 16 free-energy barriers to a first reaction on metals were 26% off, mostly too low, which misses (rev-vdW-DF2 was 26% off, mostly too low, and misses). The 14 free-energy barriers to a layer's decomposition on metals were 51% off, mostly too high, which misses, and is no better than guessing one value for all (rev-vdW-DF2 was 50% off, and misses). The worst was four times too high, in a perfect layer that left its fragments no free site, and 3 more layers gave no value. The 10 chances that a precursor reacts at a collision were 4.2 decades off, too high in 8, which misses, and is no better than guessing one value for all (rev-vdW-DF2 was 4.0 decades off, too high in 8, and misses). About half of those references are our estimates from the dose that saturates a face, whereas the calculation is for its best site. The 12 chances that H₂ or CH₄ reacts at a collision with a metal were 1.6 decades off, too high in 12, which passes (rev-vdW-DF2 was 1.0 decades off, too high in 10, and passes). The 43 full layers' densities were 27% off, which misses. On metals the outcome was right for 42 of 43 molecules that react on heating, and 18 of 27 that leave whole, which misses. Another 5 of its slowest cases hadn't ended. No rate was checked for a precursor of Mo, Ru or Hf, on a native oxide, or for any precursor on a layer.", "In r²SCAN+rVV10, 39 bound states moved by 0.02 eV on average (1% of the binding), and by 0.2 eV at most. The tops of 34 fastest reactions moved by 0.11 eV (11% of the barrier): four were lower by 0.1 to 0.5 eV, and three were higher, the worst by 0.8 and 1.2 eV. Once a slower reaction's top fell by 0.5 eV, which made it the fastest. Both searches share their potentials and their rules for sites, so they can miss the same path.", "Outside the rates, energies are electronic ones, extrapolated to no smearing, with no zero-point, thermal or entropy terms and no spin–orbit coupling. They hold for this slab and coverage, and the slab's size wasn't varied for this case.", "The face is one ideal slab, without steps, defects or impurities other than any that its description names, and it carries one such molecule in each cell.", "These are calculated steps on ideal slabs, and no forecast of whether or where a film grows, even where the methods agree. A rule that we built on such steps called 22 of 50 published cases of selective deposition rightly (44%), where always saying “no selectivity” gets 25.", "The SiOCH slab may not be in its lowest form. "], "doubts": ["This is one patch of 1.5 nm² of one glass, whose sites differ from each other and from other patches'. It has strained small rings, and hollows about 5 Å deep. Its methyls are all on top, where a real low-k film also has them inside, and often pores."], "binding": {"value": {"quantity": "adsorption energy, which is negative where it binds. With its sign turned it's the barrier to desorption, if none lies in the way of adsorption", "eV": {"r²SCAN+rVV10": -0.7, "HSE06-D3(BJ)": -0.94, "optB88-vdW": -0.85, "rev-vdW-DF2": -0.62, "ωB97M-V": -0.72}, "agreement": "The slab's 5 methods with dispersion agree on the sign, and span 0.32 eV, or 46% of r²SCAN+rVV10's value."}, "relaxed_poses_above_the_lowest_in_r²SCAN+rVV10_eV": "0.00, 0.04, 0.11, 0.14, 0.15, 0.15. These are the relaxations' own energies, before any search for a lower magnetic state.", "held_by": "1 hydrogen bond between its O and the face's H", "shortest_distances_Å": {"its O to the face's H": 1.88}, "states": {"the surface alone": {"bonded_neighbours_Å": {"H107": "O106 0.96"}, "bader_charges_e": {"H107": 0.61}, "gap_eV": {"r²SCAN+rVV10": 6.29, "HSE06-D3(BJ)": 7.33}, "band_edges_from_the_vacuum_eV": {"r²SCAN+rVV10": {"highest_filled": -7.73, "lowest_empty": -1.43}, "HSE06-D3(BJ)": {"highest_filled": -8.57, "lowest_empty": -1.24}}, "dipole_e_Å": -0.13}, "the free molecule": {"bonded_neighbours_Å": {"Mo110": "O112 1.68, O111 1.68, Br113 2.39, Br114 2.39", "O112": "Mo110 1.68"}, "bader_charges_e": {"Mo110": 2.33, "O112": -0.75}, "homo_lumo_gap_eV": {"r²SCAN+rVV10": 3.8, "HSE06-D3(BJ)": 4.56}}, "the bound molecule": {"bonded_neighbours_Å": {"H107": "O106 0.97", "Mo110": "O111 1.67, O112 1.69, Br113 2.38, Br114 2.38", "O112": "Mo110 1.69"}, "bader_charges_e": {"H107": 0.63, "Mo110": 2.34, "O112": -0.81, "sum over the atoms from the gas": 0.03}, "gap_eV": {"r²SCAN+rVV10": 3.19, "HSE06-D3(BJ)": 4.29}, "dipole_e_Å": -0.16}}, "vibrations": {"method": "r²SCAN+rVV10, harmonic, with imaginary wavenumbers written as negative", "moving_atoms": "HBr2MoO2", "zero_point_energy_less_the_reactants_eV": 0.03, "wavenumbers_per_cm": [3588, 1026, 975, 899, 497, 383, 363, 271, 216, 197, 169, 84, 64, 41, 32, 28, 25, 15]}, "positions_Å": "O106 11.09 0.86 15.91; H107 12.02 0.60 15.96; Mo110 14.84 1.71 16.63; O111 13.80 2.60 17.59; O112 13.90 0.52 15.88; Br113 15.76 3.19 15.00; Br114 16.47 0.70 18.05"}, "reactions": [{"sort": "exchange of its Br with the face's O–H", "equation": "O–H* + MoO₂Br₂ → O–MoO₂Br* + HBr", "reacting_bonds": {"where_the_path's_search_began": "at an OH bonded to one Si, with that group's own hydrogen", "bonds_to_form": ["H107–Br114", "Mo110–O106"], "bonds_to_break": ["O106–H107"], "bonds_free_to_break_or_stay": ["Mo110–Br114"]}, "outcome": "One saddle was found on the path.", "values": [{"quantity": "barrier, from the bound molecule to the highest saddle", "eV": {"r²SCAN+rVV10": 0.87, "HSE06-D3(BJ)": 0.99, "optB88-vdW": 0.94, "rev-vdW-DF2": 0.89, "ωB97M-V": 0.98}, "agreement": "The slab's 5 methods with dispersion span 0.12 eV, or 14% of r²SCAN+rVV10's value."}, {"quantity": "energy of the highest saddle, from the reactants apart", "eV": {"r²SCAN+rVV10": 0.17, "HSE06-D3(BJ)": 0.05, "optB88-vdW": 0.08, "rev-vdW-DF2": 0.27, "ωB97M-V": 0.26}, "agreement": "The slab's 5 methods with dispersion agree on the sign, and span 0.22 eV, or 129% of r²SCAN+rVV10's value."}, {"quantity": "reaction energy with all the products on the surface, from the reactants apart", "eV": {"r²SCAN+rVV10": -0.32, "HSE06-D3(BJ)": -0.55, "optB88-vdW": -0.48, "rev-vdW-DF2": -0.27, "ωB97M-V": -0.4}, "agreement": "The slab's 5 methods with dispersion agree on the sign, and span 0.28 eV, or 88% of r²SCAN+rVV10's value."}, {"quantity": "reaction energy with the by-product in the gas, from the reactants apart", "eV": {"r²SCAN+rVV10": 0.0, "HSE06-D3(BJ)": -0.17, "optB88-vdW": -0.1, "rev-vdW-DF2": 0.03, "ωB97M-V": -0.09}, "agreement": "The slab's 5 methods with dispersion lie on both sides of zero, and span 0.20 eV."}, {"quantity": "desorption energy of the by-product, which includes the surface's relaxation afterwards, with no barrier searched for", "eV": {"r²SCAN+rVV10": 0.32, "HSE06-D3(BJ)": 0.39, "optB88-vdW": 0.37, "rev-vdW-DF2": 0.3, "ωB97M-V": 0.31}, "agreement": "The slab's 5 methods with dispersion agree on the sign, and span 0.09 eV, or 28% of r²SCAN+rVV10's value."}], "states": [{"state": "the path's start", "is": "a minimum", "energy_eV": -0.56, "lengths_Å": {"H107–Br114": 3.57, "Mo110–O106": 2.46, "O106–H107": 0.96, "Mo110–Br114": 2.43}, "bonded_neighbours_Å": {"O106": "H107 0.96, Si71 1.65, Mo110 2.46", "H107": "O106 0.96", "Mo110": "O112 1.69, O111 1.69, O106 2.46, Br113 2.40, Br114 2.43", "Br114": "Mo110 2.43"}, "bader_charges_e": {"O106": -1.42, "H107": 0.62, "Mo110": 2.39, "Br114": -0.44, "sum over the atoms from the gas": -0.04}, "gap_eV": {"r²SCAN+rVV10": 3.16, "HSE06-D3(BJ)": 3.96}, "dipole_e_Å": -0.22}, {"state": "the saddle", "is": "a saddle", "energy_eV": 0.17, "lengths_Å": {"H107–Br114": 1.58, "Mo110–O106": 1.99, "O106–H107": 1.34, "Mo110–Br114": 2.99}, "angles_deg": {"O106–H107–Br114": 148, "Mo110–Br114–H107": 55, "H107–O106–Mo110": 92, "Br114–Mo110–O106": 65}, "imaginary_wavenumber_per_cm": 442, "bonded_neighbours_Å": {"O106": "Si71 1.65, Mo110 1.99", "H107": "Br114 1.58", "Mo110": "O111 1.67, O112 1.68, O106 1.99, Br113 2.41, Br114 2.99", "Br114": "H107 1.58, Mo110 2.99"}, "bader_charges_e": {"O106": -1.41, "H107": 0.42, "Mo110": 2.48, "Br114": -0.44}, "gap_eV": {"r²SCAN+rVV10": 3.32, "HSE06-D3(BJ)": 4.24}, "dipole_e_Å": -0.42}, {"state": "the path's end", "is": "a minimum", "energy_eV": -0.32, "lengths_Å": {"H107–Br114": 1.44, "Mo110–O106": 1.86, "O106–H107": 3.93, "Mo110–Br114": 4.53}, "bonded_neighbours_Å": {"O106": "Si71 1.63, Mo110 1.86", "H107": "Br114 1.44", "Mo110": "O111 1.68, O112 1.68, O106 1.86, Br113 2.39", "Br114": "H107 1.44"}, "bader_charges_e": {"O106": -1.38, "H107": 0.21, "Mo110": 2.52, "Br114": -0.22}, "gap_eV": {"r²SCAN+rVV10": 3.56, "HSE06-D3(BJ)": 4.43}, "dipole_e_Å": -0.46}, {"state": "the surface after the step", "is": "a minimum", "lengths_Å": {"Mo110–O106": 1.86}, "bonded_neighbours_Å": {"O106": "Si71 1.64, Mo110 1.86", "Mo110": "O111 1.68, O112 1.68, O106 1.86, Br113 2.40"}, "bader_charges_e": {"O106": -1.37, "Mo110": 2.52}, "gap_eV": {"r²SCAN+rVV10": 4.06, "HSE06-D3(BJ)": 5.02}, "band_edges_from_the_vacuum_eV": {"r²SCAN+rVV10": {"highest_filled": -7.92, "lowest_empty": -3.86}, "HSE06-D3(BJ)": {"highest_filled": -8.58, "lowest_empty": -3.57}}, "dipole_e_Å": -0.29}, {"state": "the leaving gas", "is": "a molecule of HBr", "lengths_Å": {"H107–Br114": 1.42}, "bonded_neighbours_Å": {"H107": "Br114 1.42", "Br114": "H107 1.42"}, "bader_charges_e": {"H107": 0.13, "Br114": -0.13}, "homo_lumo_gap_eV": {"r²SCAN+rVV10": 6.8, "HSE06-D3(BJ)": 7.32}}], "vibrations_at_its_top": {"method": "r²SCAN+rVV10, harmonic, with imaginary wavenumbers written as negative", "moving_atoms": "HBr2MoO3", "zero_point_energy_less_the_reactants_eV": -0.12, "wavenumbers_per_cm": [1327, 1030, 993, 837, 721, 612, 388, 362, 286, 252, 202, 199, 158, 99, 91, 81, 57, 39, 23, 13, -409]}, "positions_Å": {"the saddle": "Si71 10.30 0.65 14.43; O106 11.27 0.73 15.77; H107 11.38 -0.26 16.67; Mo110 12.91 1.64 16.45; O111 12.51 2.61 17.75; O112 13.08 2.68 15.14; Br113 15.17 0.89 16.74; Br114 12.21 -0.92 17.85", "the surface after the step": "Si71 10.31 0.67 14.46; O106 11.25 0.82 15.79; Mo110 12.80 1.52 16.54; O111 12.42 2.54 17.82; O112 13.62 2.45 15.39; Br113 14.26 -0.21 17.32"}}, {"sort": "addition of the face's O–H to its oxo ligand", "equation": "O–H* + MoO₂Br₂ → O–MoOBr₂(OH)*", "reacting_bonds": {"where_the_path's_search_began": "at an OH bonded to one Si, with that group's own hydrogen", "bonds_to_form": ["H107–O111", "Mo110–O106"], "bonds_to_break": ["O106–H107"]}, "outcome": "One saddle was found on the path.", "values": [{"quantity": "barrier, from the bound molecule to the highest saddle", "eV": {"r²SCAN+rVV10": 1.07, "HSE06-D3(BJ)": 1.25, "optB88-vdW": 1.15, "rev-vdW-DF2": 1.05, "ωB97M-V": 1.3}, "agreement": "The slab's 5 methods with dispersion span 0.25 eV, or 23% of r²SCAN+rVV10's value."}, {"quantity": "energy of the highest saddle, from the reactants apart", "eV": {"r²SCAN+rVV10": 0.37, "HSE06-D3(BJ)": 0.3, "optB88-vdW": 0.29, "rev-vdW-DF2": 0.43, "ωB97M-V": 0.58}, "agreement": "The slab's 5 methods with dispersion agree on the sign, and span 0.29 eV, or 78% of r²SCAN+rVV10's value."}, {"quantity": "reaction energy with all the products on the surface, from the reactants apart", "eV": {"r²SCAN+rVV10": -0.5, "HSE06-D3(BJ)": -0.59, "optB88-vdW": -0.55, "rev-vdW-DF2": -0.34, "ωB97M-V": -0.39}, "agreement": "The slab's 5 methods with dispersion agree on the sign, and span 0.25 eV, or 50% of r²SCAN+rVV10's value."}], "states": [{"state": "the saddle", "is": "a saddle", "energy_eV": 0.37, "lengths_Å": {"H107–O111": 1.19, "Mo110–O106": 2.15, "O106–H107": 1.23}, "angles_deg": {"O106–H107–O111": 132, "H107–O106–Mo110": 72}, "imaginary_wavenumber_per_cm": 1224, "bonded_neighbours_Å": {"O106": "H107 1.23, Si71 1.63, Mo110 2.15", "H107": "O111 1.19, O106 1.23, Mo110 2.12", "Mo110": "O112 1.66, O111 1.79, O106 2.15, H107 2.12, Br114 2.39, Br113 2.45", "O111": "H107 1.19, Mo110 1.79"}, "bader_charges_e": {"O106": -1.45, "H107": 0.64, "Mo110": 2.41, "O111": -0.94, "sum over the atoms from the gas": -0.01}, "gap_eV": {"r²SCAN+rVV10": 2.6, "HSE06-D3(BJ)": 3.38}, "dipole_e_Å": -0.31}, {"state": "the path's end", "is": "a minimum", "energy_eV": -0.5, "lengths_Å": {"H107–O111": 0.96, "Mo110–O106": 1.86, "O106–H107": 3.45}, "bonded_neighbours_Å": {"O106": "Si71 1.63, Mo110 1.86", "H107": "O111 0.96", "Mo110": "O112 1.66, O106 1.86, O111 1.90, Br113 2.43, Br114 2.49", "O111": "H107 0.96, Mo110 1.90"}, "bader_charges_e": {"O106": -1.32, "H107": 0.61, "Mo110": 2.52, "O111": -1.1, "sum over the atoms from the gas": -0.15}, "gap_eV": {"r²SCAN+rVV10": 1.76, "HSE06-D3(BJ)": 2.56}, "dipole_e_Å": -0.41}]}], "other_sorts_that_were_searched": [{"sort": "addition of the face's C–H to two of its oxo ligands", "equation": "C–H* + MoO₂Br₂ → C–(MoO₂Br₂·H)*", "outcome": "The potential ranked it behind those above, so DFT didn't follow it."}], "rates": {"about": "Rates are by transition-state theory, from each named method's energies on r²SCAN+rVV10's structures, with a value for each temperature. The spread is the range of the methods' logarithms. rev-vdW-DF2 and optB88-vdW are close kin, so their agreement shows little. Gases are ideal, with their translation, rigid rotation, symmetry number and spin. Calculated vibrations are r²SCAN+rVV10's harmonic ones, of the whole molecule and of the surface's light atoms that it engages. A small imaginary one counts as real, and any under 50 cm⁻¹ is raised to that. Estimated vibrations come from a rule of ours, which turns a gas's rigid motions into soft vibrations and is fitted to calculated ones, so their prefactors are only typical ones. On 919 calculated states, most of them outside that fit, it misses the free energy's thermal part by 12% on average (about 13-fold in a rate at 280 °C), and by far more with bulky ligands, so it's shifted to match a like calculated state where there is one. Every site is taken to cover 0.2 nm², to match the calculated one, to ignore its neighbours and to trap each molecule that strikes it while it's empty. Desorption follows from that by detailed balance. “At once” marks a constant over kT/h, about 10¹³ s⁻¹, where this theory fails and no spread is given. A reaction's rate is how fast an unreacted site is converted for good, if that were its only reaction. A product can fall back until its by-product leaves, or until a further step uses it up, which is assumed to take a second. Only the time that a site spends unreacted is counted, so a rate can exceed that step's. The rate includes the wait for a molecule, so it can't exceed the collisions, and methods that all reach that limit may still differ on the barrier. Tunnelling, other conformers and a weakly bound molecule's free gliding are left out, so the spread isn't the whole error. These are single steps on an ideal face, and not rates of growth.", "celsius": [150, 250, 350, 450], "gas_pressure_Pa": 10, "log10_collisions_with_a_site_per_second": [4.2, 4.1, 4.1, 4.1], "the_whole_molecule": {"vibrations": "calculated", "entropy_of_adsorption_J_per_mol_K_at_250_C_and_1_bar": -183, "desorption": {"log10_prefactor_per_second_at_250_C": 17.5, "arrhenius_activation_energy_eV_at_250_C": {"r²SCAN+rVV10": 0.59, "rev-vdW-DF2": 0.51, "optB88-vdW": 0.74, "HSE06-D3(BJ)": 0.83, "ωB97M-V": 0.61}, "log10_rate_constant_per_second": {"r²SCAN+rVV10": [10.4, 11.8, 12.7, "at once"], "rev-vdW-DF2": [11.3, 12.5, "at once", "at once"], "optB88-vdW": [8.6, 10.3, 11.4, 12.2], "HSE06-D3(BJ)": [7.5, 9.4, 10.7, 11.6], "ωB97M-V": [10.2, 11.6, 12.5, 13.1], "spread": [3.8, 3.1, null, null]}}, "log10_share_of_sites_taken_if_it_did_not_react": {"r²SCAN+rVV10": [-6.2, -7.6, -8.6, -9.2], "rev-vdW-DF2": [-7.1, -8.4, -9.2, -9.8], "optB88-vdW": [-4.4, -6.2, -7.3, -8.2], "HSE06-D3(BJ)": [-3.3, -5.3, -6.6, -7.5], "ωB97M-V": [-6.0, -7.4, -8.4, -9.1], "spread": [3.8, 3.1, 2.6, 2.3]}}, "reactions": [{"equation": "O–H* + MoO₂Br₂ → O–MoO₂Br* + HBr", "vibrations": "calculated", "over_its_transition_state_from_the_bound_molecule": {"log10_prefactor_per_second_at_250_C": 12.3, "arrhenius_activation_energy_eV_at_250_C": {"r²SCAN+rVV10": 0.73, "rev-vdW-DF2": 0.75, "optB88-vdW": 0.79, "HSE06-D3(BJ)": 0.85, "ωB97M-V": 0.84}, "log10_rate_constant_per_second": {"r²SCAN+rVV10": [3.6, 5.2, 6.4, 7.2], "rev-vdW-DF2": [3.4, 5.1, 6.2, 7.1], "optB88-vdW": [2.8, 4.6, 5.9, 6.8], "HSE06-D3(BJ)": [2.2, 4.1, 5.4, 6.4], "ωB97M-V": [2.3, 4.2, 5.5, 6.4], "spread": [1.4, 1.1, 1.0, 0.8]}}, "log10_reverse_rate_constant_per_second": {"r²SCAN+rVV10": [6.3, 7.3, 8.0, 8.5], "rev-vdW-DF2": [5.9, 7.0, 7.7, 8.2], "optB88-vdW": [5.6, 6.7, 7.5, 8.1], "HSE06-D3(BJ)": [5.0, 6.3, 7.1, 7.7], "ωB97M-V": [4.4, 5.8, 6.7, 7.4], "spread": [1.9, 1.5, 1.3, 1.1]}, "desorption_of_its_by_product": {"log10_prefactor_per_second_at_250_C": 14.6, "arrhenius_activation_energy_eV_at_250_C": {"r²SCAN+rVV10": 0.24, "rev-vdW-DF2": 0.22, "optB88-vdW": 0.29, "HSE06-D3(BJ)": 0.3, "ωB97M-V": 0.23}, "log10_rate_constant_per_second": {"r²SCAN+rVV10": [11.8, 12.3, 12.7, 12.9], "rev-vdW-DF2": [12.1, 12.6, 12.9, 13.1], "optB88-vdW": [11.2, 11.9, 12.3, 12.6], "HSE06-D3(BJ)": [11.0, 11.7, 12.2, 12.5], "ωB97M-V": [11.9, 12.5, 12.8, 13.0], "spread": [1.1, 0.9, 0.7, 0.6]}}, "log10_chance_that_a_colliding_molecule_reacts_before_it_leaves": {"r²SCAN+rVV10": [-6.8, -6.5, -6.3, -6.1], "rev-vdW-DF2": [-7.9, -7.4, -7.1, -6.8], "optB88-vdW": [-5.7, -5.6, -5.6, -5.5], "HSE06-D3(BJ)": [-5.4, -5.3, -5.3, -5.2], "ωB97M-V": [-7.9, -7.4, -7.0, -6.7], "spread": [2.5, 2.1, 1.8, 1.6]}, "log10_rate_per_site_per_second_if_it_were_the_only_reaction": {"r²SCAN+rVV10": [-2.6, -2.4, -2.2, -2.0], "rev-vdW-DF2": [-3.8, -3.3, -3.0, -2.7], "optB88-vdW": [-1.5, -1.5, -1.5, -1.4], "HSE06-D3(BJ)": [-1.2, -1.2, -1.2, -1.2], "ωB97M-V": [-3.7, -3.2, -2.9, -2.7], "spread": [2.6, 2.1, 1.8, 1.5]}}, {"equation": "O–H* + MoO₂Br₂ → O–MoOBr₂(OH)*", "note": "By r²SCAN+rVV10 at 150 °C its product mostly falls back, so its rate rests on the assumed further step, and would be higher if that is quicker.", "vibrations": "calculated and estimated", "over_its_transition_state_from_the_bound_molecule": {"log10_prefactor_per_second_at_250_C": 12.3, "log10_rate_constant_per_second": {"r²SCAN+rVV10": [1.2, 3.3, 4.8, 5.8], "rev-vdW-DF2": [1.5, 3.5, 4.9, 5.9], "optB88-vdW": [0.3, 2.6, 4.2, 5.3], "HSE06-D3(BJ)": [-0.9, 1.6, 3.3, 4.6], "ωB97M-V": [-1.5, 1.2, 2.9, 4.2], "spread": [3.0, 2.3, 2.0, 1.7]}}, "log10_rate_per_site_per_second_if_it_were_the_only_reaction": {"r²SCAN+rVV10": [-7.9, -9.1, -10.0, -10.6], "rev-vdW-DF2": [-9.8, -10.7, -11.3, -11.7], "optB88-vdW": [-7.2, -8.6, -9.5, -10.2], "HSE06-D3(BJ)": [-6.8, -8.2, -9.2, -9.9], "ωB97M-V": [-9.1, -10.1, -10.8, -11.3], "spread": [3.0, 2.5, 2.1, 1.8]}}]}, "run_times": ["placing of the adsorbate's starts, by geometry alone: 2 s on 4 vCPUs (Intel Xeon).", "relaxations with a learned potential, and not DFT, 2 runs (114 atoms): 2 to 27 s each on one shared H100.", "anneals by molecular dynamics, and relaxations with a learned potential, and not DFT, 3 runs (112 to 114 atoms): 11 to 54 s each on one shared H100.", "search for poses with the learned potential PET-MAD-S 1.6.0 and D3 (114 atoms): 1,139 s on 16 vCPUs (AMD EPYC).", "r²SCAN+rVV10 relaxation, with the learned potential PET-MAD choosing the steps, 11 runs (109 to 114 atoms): 37 to 123 s each on 16 vCPUs (AMD EPYC, Intel Xeon).", "r²SCAN+rVV10 single point, with a search for lower electronic states, 12 runs (109 to 114 atoms): 43 to 202 s each on 16 vCPUs (AMD EPYC, Intel Xeon).", "r²SCAN+rVV10 relaxation of a molecule in the DFT code, with the learned potential PET-MAD choosing the steps, 2 runs (2 to 5 atoms): 19 to 28 s each on 8 vCPUs (AMD EPYC, Intel Xeon).", "r²SCAN+rVV10 single point of a molecule in the DFT code, with a search for lower electronic states, 2 runs (2 to 5 atoms): 56 to 58 s each on 8 vCPUs (Intel Xeon).", "search for the step's paths with the learned potential PET-MAD and D3(BJ), 3 runs (114 atoms): 1,089 to 7,536 s each on 32 vCPUs (AMD EPYC).", "first guesses at the step's saddles with the learned potential PET-MAD and D3(BJ), 3 runs (114 atoms): 280 to 391 s each on 16 vCPUs (AMD EPYC).", "searches for saddles and their ends with a learned potential, and not DFT, 9 runs (114 atoms): 23 to 523 s each on one shared H100.", "turning groups about their bonds, with no energies, 3 runs: 2 s each on 4 vCPUs (AMD EPYC, Intel Xeon).", "checks of the proposed structures with the learned potential PET-MAD and D3(BJ), 3 runs (114 atoms): 154 to 206 s each on 8 vCPUs (AMD EPYC).", "r²SCAN+rVV10 search for saddles and their ends in the DFT code, with the learned potential PET-MAD choosing the steps, 2 runs (114 atoms): 769 to 1,890 s each on 32 vCPUs (AMD EPYC, Intel Xeon).", "rev-vdW-DF2 single point of a molecule in the DFT code, with a search for lower electronic states, 2 runs (2 to 5 atoms): 15 to 26 s each on 8 vCPUs (AMD EPYC, Intel Xeon).", "optB88-vdW single point of a molecule in the DFT code, with a search for lower electronic states, 2 runs (2 to 5 atoms): 19 to 45 s each on 8 vCPUs (Intel Xeon).", "HSE06-D3(BJ) single point of a molecule in the DFT code, with a search for lower electronic states, 2 runs (2 to 5 atoms): 19 to 53 s each on 8 vCPUs (Intel Xeon).", "ωB97M-V single point of a molecule in the DFT code, with a search for lower electronic states, 2 runs (2 to 5 atoms): 53 to 70 s each on 8 vCPUs (AMD EPYC, Intel Xeon).", "rev-vdW-DF2 single point, with a search for lower electronic states, 2 runs (109 to 114 atoms): 36 to 53 s each on 16 vCPUs (AMD EPYC).", "optB88-vdW single point, with a search for lower electronic states, 2 runs (109 to 114 atoms): 33 to 109 s each on 16 vCPUs (AMD EPYC, Intel Xeon).", "HSE06-D3(BJ) single point, with a search for lower electronic states (109 atoms): 15 s on one H200.", "ωB97M-V single point, with a search for lower electronic states (109 atoms): 31 s on one H200.", "rev-vdW-DF2 single points on 4 structures in the DFT code, with a search for lower electronic states (114 atoms): 177 s on 16 vCPUs (AMD EPYC).", "optB88-vdW single points on 4 structures in the DFT code, with a search for lower electronic states (114 atoms): 426 s on 16 vCPUs (AMD EPYC).", "HSE06-D3(BJ) single points on 4 structures in the DFT code, with a search for lower electronic states (114 atoms): 1,674 s on 16 vCPUs (Intel Xeon).", "ωB97M-V single points on 4 structures in the DFT code, with a search for lower electronic states (114 atoms): 2,265 s on 16 vCPUs (AMD EPYC).", "rev-vdW-DF2 single points on 3 structures in the DFT code, with a search for lower electronic states (114 atoms): 345 s on 16 vCPUs (Intel Xeon).", "optB88-vdW single points on 3 structures in the DFT code, with a search for lower electronic states (114 atoms): 345 s on 16 vCPUs (Intel Xeon).", "HSE06-D3(BJ) single points on 3 structures in the DFT code, with a search for lower electronic states (114 atoms): 739 s on 16 vCPUs (AMD EPYC).", "ωB97M-V single points on 3 structures in the DFT code, with a search for lower electronic states (114 atoms): 1,632 s on 16 vCPUs (AMD EPYC).", "r²SCAN+rVV10 force constants by finite differences in the DFT code, 7 runs (109 to 114 atoms): 58 to 1,700 s each on 16 vCPUs (AMD EPYC, Intel Xeon).", "r²SCAN+rVV10 force constants by finite differences in the DFT code, 2 runs (2 to 5 atoms): 65 to 104 s each on 8 vCPUs (AMD EPYC, Intel Xeon).", "HSE06-D3(BJ) single point, with a search for lower electronic states (114 atoms): 277 s on 16 vCPUs (Intel Xeon).", "ωB97M-V single point, with a search for lower electronic states (114 atoms): 770 s on 16 vCPUs (AMD EPYC)."]}